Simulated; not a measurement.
{"series": "Guests put into the same voids of amorphous Hf₄₁Si₁₁N₄₈, in which only the guest changes", "guest": "Ta", "host": "amorphous Hf₄₁Si₁₁N₄₈", "what": "One extra Ta atom, put in turn into each cell's roomiest void and the roomiest that lies 4.5 Å or more from that, and the lowest way that was found out of the place in which it comes to rest. That can be the site of a host atom, which it has pushed away. These are single hops, often uphill or with neighbours moving too, and not a path across the film.", "method": "Plane-wave PAW DFT in our DFT code, in neutral cells at the host's own lattice, with a Gaussian smearing of 0.1 eV and no vibrational terms. r²SCAN relaxed the atoms to about 0.025 eV/Å, and ran climbing-image elastic bands to 0.06, at the one k-point (¼, ¼, ¼) and without the program's default test that a top has only one unstable direction. Its energies are single points with a search for lower electronic states, on a shifted 2×2×2 mesh, with a smooth cutoff centred on 510 eV, and are extrapolated to no smearing. PBEsol and RPBE have the same structures, scaled to the host's volume in that functional, with no relaxation or search of their own, so a very low barrier can come out negative. They start from r²SCAN's state, or for a foreign guest from V to Ni afresh, with a moment on it.", "search": "The learned potential PET-MAD-S 1.6 let the guest fall, up to six times, to any lower state that it found within 2 Å or behind a barrier under 0.3 eV. It then pulled it in up to 16 directions until it rested in a well 2 Å or more away, and relaxed up to six of those paths. r²SCAN ran up to four of the lowest. From r²SCAN's start, another learned potential then made bands to up to 32 points around the guest, and r²SCAN ran up to three of the lowest. Where r²SCAN met a lower start, both searches proposed again from there, for up to six rounds in all. r²SCAN's lowest band from the last start that moves the guest 1.8 Å or more is given, with any that ends in a well preferred. In 1 of the voids a like guest's result pointed to a much lower path or site, so its path, or its whole structure with this guest in its place, was tried too, with more rounds from any lower start. ", "definitions": "The solution energy is the cell's with the guest, less the host's and that of an atom of the guest's element. Where the host relaxed to a lower state once the guest was taken out, that state is the reference (host_settled_by_eV). The barrier is the path's top over its start, and the top over the element is the sum of those two. Any settling of the glass along the path counts in its top and end. An element's reference is its crystal, relaxed in each functional: body-centred cubic Ta. A rate is (kT/h) exp(−barrier/kT), with that prefactor assumed, for a guest that is already at the start. It ignores the hop back, and so is no rate of diffusion. Neighbours lie within 0.45 Å of the sum of the two covalent radii. Charges and volumes are Bader's, and are null where the program warned of unstable basins at or beside the guest, and for Be, whose charges proved erratic. Moments are Hirshfeld's, and in a host that is otherwise no magnet a small one on the cell alone may be an artefact. atoms_near lists those within 3.6 Å of the guest, by their x, y and z from it in Å. band is at the one k-point, and gives each image's distance of the guest from its start in Å, and its energy in eV. Of the other bands, an unfinished one was usually stopped as too high, so its top is no saddle, and one to no well ends under 0.05 eV below its top. band's_warnings are the program's own codes. estimated_change_at_a_relaxed_volume_eV comes from the pressures and the bulk modulus, and isn't included in any value.", "lab_check": "This missed its check. It rests on three loose measurements of Cu's activation energy, with a mark of 25% on average. The last probably includes the energy of solution, and our mean top over the element is 58% under it. We found no value that we could use for amorphous Ta–N, Ta–Si–N, Ti–Si–N, W–N or a carbide. In 32 scored cases in metallic glasses the same barrier was on average 53% off, and too low in all. So these single hops' barriers and rates shouldn't be taken for those of long-range diffusion. No solution energy was checked.", "known_errors": "Sites differ, so in nitrides and carbides a case's mean solution energy has a standard error of about 0.24 eV (34% of its typical size), and its mean barrier one of 0.23 eV (18%). In other hosts those are 0.16 eV (26%) and 0.18 eV (16%). A missed path leaves a barrier too high, and a missed site leaves a solution energy too high and usually its barrier too low. A settling of the glass that no run exposed counts as binding, and leaves a solution energy too low. The later rounds of the search lowered the first round's top by over 0.1 eV in 161 of 791 voids. In 5% of hops the motion across the top is chiefly the host's, so the barrier of the guest's own step may differ. In 15 cases, a search twice as hard from another seed moved 90 solution energies by a mean of 0.24 eV (31% of their mean size): 22 down and 14 up by over 0.1 eV, and at worst by 2.0. It moved 88 barriers by a mean of 0.29 eV (22% of their mean size): 22 down and 24 up by over 0.1 eV, and at worst by 2.5. It moved those 15 cases' mean barriers by a mean of 0.16 eV (12% of their mean size). Going from the one k-point to the mesh moved 1309 barriers of voids and vacancies by a mean of 0.05 eV (5% of their mean size), and a 3×3×3 mesh then moved 16 voids' barriers by a mean of 0.02 eV (1% of their mean size). VASP's r²SCAN, on the same structures, differed from 23 barriers by a mean of 0.005 eV (0.5% of their mean size). The test of a top's order left 13 voids' barriers unchanged, 12 of them in metallic glasses. Three more, in trial cells of nitrides, gave no comparison, as the repeat found a lower start. No larger cell was tried.", "the_host": {"cells": "3 periodic cells with no surface, chosen from four or five for a low energy and no strong Bragg peak, though so small a cell can be partly ordered or demixed. Learned potentials quenched them from the melt (NEP89, under 1 GPa, at about 600 K/ps; PET-MAD-S 1.6 at about 300 K/ps), with springs to keep hot anions from pairing. The learned PET-MAD-S 1.6 annealed each briefly and kept whichever of 430 or more local disturbances, swaps of unlike atoms among them, lowered it, and r²SCAN relaxed it to about zero stress. Such a glass can still settle further, and a deposited film can be more porous, less pure or crystalline.", "atoms_in_a_cell": {"Hf": 46, "N": 54, "Si": 12}, "in_r²SCAN_without_spin": {"density_g_cm3": 9.89, "one_cell's_rough_bulk_modulus_GPa": 170, "states_at_the_Fermi_level_per_eV_and_atom": 0.15, "mean_Bader_charges_e": {"Hf": 2.19, "N": -1.85, "Si": -0.09}}}, "over_the_voids": {"solution_energy_eV": {"count": 6, "mean": {"r²SCAN": 0.83, "PBEsol": 0.13, "RPBE": 0.87}, "r²SCAN's_range": [0.36, 1.25], "r²SCAN's_standard_error": 0.14, "methods'_agreement_beyond_0.05_eV": {"on_each_member's_sign": {"agree": 4, "disagree": 2}, "on_each_pair's_order": {"agree": 12, "disagree": 1, "too_close_to_tell": 2}}}, "barrier_eV": {"count": 6, "mean": {"r²SCAN": 1.46, "PBEsol": 1.52, "RPBE": 1.31}, "r²SCAN's_range": [1.16, 1.92], "r²SCAN's_standard_error": 0.11, "methods'_agreement_beyond_0.05_eV": {"on_each_member's_sign": {"agree": 6, "disagree": 0}, "on_each_pair's_order": {"agree": 12, "disagree": 2, "too_close_to_tell": 1}}}, "top_over_the_element_eV": {"count": 6, "mean": {"r²SCAN": 2.29, "PBEsol": 1.65, "RPBE": 2.18}, "r²SCAN's_range": [1.97, 2.73], "r²SCAN's_standard_error": 0.12, "methods'_agreement_beyond_0.05_eV": {"on_each_member's_sign": {"agree": 6, "disagree": 0}, "on_each_pair's_order": {"agree": 11, "disagree": 3, "too_close_to_tell": 1}}}}, "voids": [{"cell": 1, "solution_energy_eV": {"r²SCAN": 1.06, "PBEsol": 0.43, "RPBE": 1.18}, "barrier_eV": {"r²SCAN": 1.16, "PBEsol": 1.23, "RPBE": 0.95}, "top_over_the_element_eV": {"r²SCAN": 2.22, "PBEsol": 1.66, "RPBE": 2.13}, "end_over_start_eV": {"r²SCAN": 0.7, "PBEsol": 0.94, "RPBE": 0.52}, "log10_of_the_hop's_rate_per_s": {"100 °C": {"r²SCAN": -2.8, "PBEsol": -3.7, "RPBE": 0.1, "spread": 3.8}, "400 °C": {"r²SCAN": 4.5, "PBEsol": 3.9, "RPBE": 6.1, "spread": 2.2}}, "in_r²SCAN": {"start's_distance_from_the_void_Å": 1.0, "at_the_start": {"neighbours": {"Hf": {"count": 7, "shortest_Å": 2.82, "mean_Å": 3.12}, "N": {"count": 4, "shortest_Å": 2.09, "mean_Å": 2.16}, "Si": {"count": 1, "shortest_Å": 2.57, "mean_Å": 2.57}}, "charge_e": 1.33, "volume_Å³": 15.8, "moment_μB": 0.0, "atoms_near": "N -1.76 -0.93 -0.62; N 1.15 1.07 -1.47; N 1.90 -0.14 1.11; N -1.21 1.76 -0.57; Si 0.63 -1.76 -1.77; Hf -0.85 0.78 -2.57; Hf 2.86 0.04 -0.76; Hf 0.73 -0.21 2.94; Hf -1.28 2.35 1.50; Hf -1.31 -2.95 0.05; Hf 0.54 3.17 -0.97; Hf -3.31 -0.25 0.67; N 2.42 -1.96 -1.65; N 0.93 3.28 1.02"}, "host_atoms_displaced_over_1_Å_at_the_start": {}, "rise_in_the_cell's_pressure_on_insertion_GPa": 0.19, "estimated_change_at_a_relaxed_volume_eV": {"solution_energy": 0.0, "barrier": -0.05}, "at_the_top": {"neighbours": {"Hf": {"count": 8, "shortest_Å": 2.81, "mean_Å": 3.15}, "N": {"count": 4, "shortest_Å": 2.0, "mean_Å": 2.08}}, "charge_e": 1.59, "volume_Å³": 16.3, "moment_μB": 0.0, "atoms_near": "N -0.31 1.97 0.02; N 0.86 -1.75 0.52; N 0.13 -0.21 -2.04; N -0.88 0.05 2.05; Hf 1.66 -1.64 -1.57; Hf -2.62 1.03 0.56; Hf -0.82 1.86 -2.06; N -2.49 0.48 -1.48; Hf -0.10 -1.82 2.40; Hf -0.03 1.97 2.34; Hf 1.79 2.89 -0.25; Hf -1.89 -1.12 -2.79; Hf 2.83 -1.75 1.36"}, "moving_most_across_the_top": "the guest", "at_the_end": {"neighbours": {"Hf": {"count": 9, "shortest_Å": 2.81, "mean_Å": 3.18}, "N": {"count": 4, "shortest_Å": 2.08, "mean_Å": 2.14}, "Si": {"count": 1, "shortest_Å": 3.04, "mean_Å": 3.04}}, "charge_e": 1.37, "volume_Å³": 15.5, "moment_μB": 0.0}, "jump_Å": 2.67, "neighbours_left_behind": 6, "other_atoms_that_moved_over_1_Å": ["N 1.0"], "band": [[0.0, 0.0], [0.1, 0.39], [0.5, 0.98], [1.4, 0.78], [1.6, 0.7], [1.6, 0.42], [1.6, 0.38], [2.0, 1.13], [2.6, 0.96], [2.6, 0.62], [2.7, 0.71]], "band's_warnings": ["neb_end_point"], "other_bands'_tops_eV": ["1.16", "1.40", "1.95", "1.93 (unfinished)", "2.80 (unfinished)"], "moved_with_spin": false, "rise_in_the_cell's_pressure_from_start_to_top_GPa": 1.08}}, {"cell": 1, "solution_energy_eV": {"r²SCAN": 0.36, "PBEsol": -0.45, "RPBE": 0.42}, "barrier_eV": {"r²SCAN": 1.92, "PBEsol": 2.4, "RPBE": 1.8}, "top_over_the_element_eV": {"r²SCAN": 2.29, "PBEsol": 1.94, "RPBE": 2.21}, "end_over_start_eV": {"r²SCAN": 1.45, "PBEsol": 2.15, "RPBE": 1.36}, "log10_of_the_hop's_rate_per_s": {"100 °C": {"r²SCAN": -13.1, "PBEsol": -19.5, "RPBE": -11.4, "spread": 8.1}, "400 °C": {"r²SCAN": -1.3, "PBEsol": -4.8, "RPBE": -0.3, "spread": 4.5}}, "in_r²SCAN": {"start's_distance_from_the_void_Å": 0.5, "at_the_start": {"neighbours": {"Hf": {"count": 8, "shortest_Å": 2.95, "mean_Å": 3.19}, "N": {"count": 5, "shortest_Å": 2.06, "mean_Å": 2.24}, "Si": {"count": 1, "shortest_Å": 2.53, "mean_Å": 2.53}}, "charge_e": 1.82, "volume_Å³": 12.5, "moment_μB": 0.0, "atoms_near": "N -0.87 1.78 0.57; N 1.34 -0.27 1.60; N -0.04 -2.20 -0.78; N -1.67 0.20 -1.64; N -1.75 -1.00 1.23; Si 1.86 0.89 -1.47; Hf -2.86 0.71 0.21; Hf -0.29 -0.45 2.95; Hf -0.36 1.49 -2.67; Hf 1.01 2.95 0.02; Hf -1.87 -1.84 -1.79; Hf 3.16 0.47 0.72; Hf 2.04 -2.57 -0.30"}, "host_atoms_displaced_over_1_Å_at_the_start": {"Hf": 1}, "rise_in_the_cell's_pressure_on_insertion_GPa": -0.62, "estimated_change_at_a_relaxed_volume_eV": {"solution_energy": -0.01, "barrier": -0.07}, "at_the_top": {"neighbours": {"Hf": {"count": 6, "shortest_Å": 2.89, "mean_Å": 3.26}, "N": {"count": 1, "shortest_Å": 2.45, "mean_Å": 2.45}, "Si": {"count": 4, "shortest_Å": 2.46, "mean_Å": 2.62}}, "charge_e": 0.58, "volume_Å³": 19.0, "moment_μB": 0.0, "atoms_near": "N -1.38 -1.97 0.50; Si 0.14 -0.62 -2.38; Si 2.38 -0.88 0.12; Si 0.18 2.53 -0.30; Hf 0.56 -2.54 1.26; Si 1.10 1.56 -2.22; Hf -2.30 2.04 -0.35; Hf 1.98 0.52 2.33; Hf -0.62 1.99 2.35; N -0.01 0.15 3.20; N -3.42 0.35 -0.16; Hf -0.87 -3.06 -1.67"}, "moving_most_across_the_top": "the guest", "at_the_end": {"neighbours": {"Hf": {"count": 7, "shortest_Å": 2.89, "mean_Å": 3.3}, "Si": {"count": 4, "shortest_Å": 2.36, "mean_Å": 2.47}}, "charge_e": 0.16, "volume_Å³": 20.8, "moment_μB": 0.2, "cell's_moment_μB": 0.4}, "jump_Å": 2.93, "neighbours_left_behind": 9, "other_atoms_that_moved_over_1_Å": ["Si 1.8", "Hf 1.4"], "band": [[0.0, 0.0], [0.1, 0.09], [0.2, 0.33], [0.3, 0.39], [0.5, 0.81], [1.1, 1.19], [1.5, 1.4], [1.7, 1.58], [2.2, 1.83], [2.6, 1.52], [2.9, 1.4]], "other_bands'_tops_eV": ["2.12", "2.09 (unfinished)", "2.25 (unfinished)", "2.37 (unfinished)", "2.66 (unfinished)"], "moved_with_spin": false, "rise_in_the_cell's_pressure_from_start_to_top_GPa": 2.22}}, {"cell": 2, "solution_energy_eV": {"r²SCAN": 1.03, "PBEsol": 0.28, "RPBE": 0.99}, "barrier_eV": {"r²SCAN": 1.51, "PBEsol": 1.36, "RPBE": 1.47}, "top_over_the_element_eV": {"r²SCAN": 2.54, "PBEsol": 1.64, "RPBE": 2.46}, "end_over_start_eV": {"r²SCAN": -0.38, "PBEsol": -0.74, "RPBE": -0.42}, "log10_of_the_hop's_rate_per_s": {"100 °C": {"r²SCAN": -7.6, "PBEsol": -5.5, "RPBE": -7.0, "spread": 2.1}, "400 °C": {"r²SCAN": 1.8, "PBEsol": 2.9, "RPBE": 2.1, "spread": 1.1}}, "in_r²SCAN": {"start's_distance_from_the_void_Å": 1.2, "at_the_start": {"neighbours": {"Hf": {"count": 7, "shortest_Å": 2.85, "mean_Å": 3.1}, "N": {"count": 4, "shortest_Å": 2.03, "mean_Å": 2.08}}, "charge_e": 1.46, "volume_Å³": 15.9, "moment_μB": 0.0, "atoms_near": "N 1.23 -1.25 1.02; N -1.46 0.07 1.47; N -1.29 0.22 -1.63; N 1.73 0.73 -1.04; Hf 1.10 2.63 -0.01; Hf -2.83 -0.37 -0.25; Hf -0.10 1.52 2.49; Hf 0.44 1.17 -2.75; Hf 3.01 -0.32 0.35; N 2.18 1.47 1.80; Hf -0.07 -1.96 2.54; N -2.57 -2.42 -0.23"}, "host_atoms_displaced_over_1_Å_at_the_start": {"Hf": 1, "N": 1, "Si": 3}, "rise_in_the_cell's_pressure_on_insertion_GPa": 0.15, "estimated_change_at_a_relaxed_volume_eV": {"solution_energy": 0.0, "barrier": 0.0}, "at_the_top": {"neighbours": {"Hf": {"count": 10, "shortest_Å": 2.84, "mean_Å": 3.34}, "N": {"count": 3, "shortest_Å": 1.97, "mean_Å": 2.02}}, "charge_e": 1.21, "volume_Å³": 18.4, "moment_μB": 0.0, "atoms_near": "N 1.58 0.84 -0.83; N 0.99 -1.12 1.32; N -1.55 0.58 -1.29; Hf -2.81 -0.10 0.41; Hf 0.93 2.69 0.43; Hf 2.90 -0.21 0.74; Hf 0.42 1.55 -2.66; N -2.06 -0.07 2.38; N 1.97 1.52 2.06; Hf -0.51 1.46 2.89; N -2.69 -2.11 0.20; Hf -0.29 -1.91 2.95; Hf 0.85 -2.08 -2.72"}, "moving_most_across_the_top": "the guest", "at_the_end": {"neighbours": {"Hf": {"count": 8, "shortest_Å": 2.91, "mean_Å": 3.26}, "N": {"count": 5, "shortest_Å": 2.0, "mean_Å": 2.18}}, "charge_e": 1.87, "volume_Å³": 14.4, "moment_μB": 0.0}, "jump_Å": 2.02, "neighbours_left_behind": 4, "other_atoms_that_moved_over_1_Å": ["Si 1.3", "N 1.3", "Hf 1.2", "N 1.2", "N 1.1", "Hf 1.1", "Hf 1.0"], "band": [[0.0, 0.0], [0.2, 0.44], [0.5, 1.48], [1.1, 1.32], [1.5, 1.18], [1.5, 1.09], [1.5, 1.07], [1.5, 0.88], [1.6, 1.06], [2.0, -0.32], [2.0, -0.49]], "band's_warnings": ["neb_end_point"], "other_bands'_tops_eV": ["1.62", "1.67", "1.85", "1.85 (unfinished)", "2.69 (unfinished)"], "moved_with_spin": false, "rise_in_the_cell's_pressure_from_start_to_top_GPa": -0.5}}, {"cell": 2, "took_the_site_of_a_host_atom": "Si", "doubts": ["Some of these results are doubtful; see the notes after them."], "solution_energy_eV": {"r²SCAN": 0.65, "PBEsol": 0.2, "RPBE": 0.47}, "barrier_eV": {"r²SCAN": 1.34, "PBEsol": 1.28, "RPBE": 1.21}, "top_over_the_element_eV": {"r²SCAN": 1.99, "PBEsol": 1.49, "RPBE": 1.68}, "end_over_start_eV": {"r²SCAN": 0.51, "PBEsol": 0.44, "RPBE": 0.48}, "log10_of_the_hop's_rate_per_s": {"100 °C": {"r²SCAN": -5.2, "PBEsol": -4.4, "RPBE": -3.5, "spread": 1.7}, "400 °C": {"r²SCAN": 3.1, "PBEsol": 3.5, "RPBE": 4.1, "spread": 1.0}}, "in_r²SCAN": {"start's_distance_from_the_void_Å": 3.1, "at_the_start": {"neighbours": {"Hf": {"count": 7, "shortest_Å": 2.99, "mean_Å": 3.21}, "N": {"count": 3, "shortest_Å": 2.01, "mean_Å": 2.09}, "Si": {"count": 3, "shortest_Å": 2.6, "mean_Å": 2.89}}, "charge_e": 1.46, "volume_Å³": 15.3, "moment_μB": 0.0, "cell's_moment_μB": 0.6, "atoms_near": "N -1.87 -0.21 0.71; N 0.28 1.39 1.56; N 1.57 -1.05 1.03; Si 1.44 -0.97 -1.93; Hf -0.66 0.56 -2.86; Hf 2.32 0.84 1.74; Si -0.57 -2.16 -2.03; Si 2.43 1.35 -1.23; Hf -1.81 1.39 2.09; Hf 0.90 -3.00 0.21; Hf -3.12 0.80 -0.79; Hf -2.41 -2.29 0.21; N -1.96 2.79 0.56"}, "host_atoms_displaced_over_1_Å_at_the_start": {"Hf": 1, "Si": 2}, "rise_in_the_cell's_pressure_on_insertion_GPa": 1.78, "estimated_change_at_a_relaxed_volume_eV": {"solution_energy": -0.09, "barrier": -0.04}, "at_the_top": {"neighbours": {"Hf": {"count": 7, "shortest_Å": 2.93, "mean_Å": 3.33}, "N": {"count": 2, "shortest_Å": 2.07, "mean_Å": 2.08}, "Si": {"count": 3, "shortest_Å": 2.54, "mean_Å": 2.69}}, "charge_e": 1.12, "volume_Å³": 18.1, "moment_μB": 0.3, "cell's_moment_μB": 0.0, "moment's_size_in_each_method_μB": {"r²SCAN": 0.3, "PBEsol": 0.0, "RPBE": 0.0}, "atoms_near": "N 1.43 -1.13 0.99; N 0.11 1.22 1.68; Si 1.12 -0.97 -2.06; Si 2.14 1.26 -1.12; Si -0.88 -2.04 -1.68; Hf 2.19 0.81 1.77; Hf -1.04 0.50 -2.93; Hf -1.93 1.13 2.26; Hf 0.64 -3.13 0.40; N -3.12 -0.29 1.26; N -2.12 2.52 0.76; Hf -2.70 -2.26 0.48; Hf -3.44 0.90 -0.53"}, "moving_most_across_the_top": "N, 3.4 Å from the guest", "at_the_end": {"neighbours": {"Hf": {"count": 5, "shortest_Å": 2.91, "mean_Å": 3.1}, "N": {"count": 2, "shortest_Å": 2.21, "mean_Å": 2.28}, "Si": {"count": 5, "shortest_Å": 2.48, "mean_Å": 2.63}}, "charge_e": 0.98, "volume_Å³": 14.8, "moment_μB": 0.0, "cell's_moment_μB": 0.7}, "jump_Å": 2.38, "neighbours_left_behind": 6, "other_atoms_that_moved_over_1_Å": ["Si 2.4", "Si 2.1", "N 1.6", "Si 1.2"], "band": [[0.0, 0.0], [0.1, 0.11], [0.3, 1.32], [0.3, 0.82], [0.3, 0.65], [0.5, 0.94], [0.8, 0.69], [1.2, 1.05], [1.9, 0.89], [2.0, 0.8], [2.4, 0.57]], "other_bands'_tops_eV": ["1.36", "2.53 (unfinished)", "2.75 (unfinished)", "3.25 (unfinished)", "2.44 (unfinished)"], "moved_with_spin": false, "rise_in_the_cell's_pressure_from_start_to_top_GPa": 0.31}, "notes_on_the_results": {"doubts": ["The motion across the top is chiefly that of other atoms, so the barrier of the hopping atom's own step may differ."]}}, {"cell": 3, "solution_energy_eV": {"r²SCAN": 0.64, "PBEsol": -0.11, "RPBE": 0.89}, "barrier_eV": {"r²SCAN": 1.33, "PBEsol": 1.38, "RPBE": 1.09}, "top_over_the_element_eV": {"r²SCAN": 1.97, "PBEsol": 1.28, "RPBE": 1.99}, "end_over_start_eV": {"r²SCAN": 0.71, "PBEsol": 0.64, "RPBE": 0.59}, "log10_of_the_hop's_rate_per_s": {"100 °C": {"r²SCAN": -5.1, "PBEsol": -5.8, "RPBE": -1.9, "spread": 3.9}, "400 °C": {"r²SCAN": 3.2, "PBEsol": 2.8, "RPBE": 5.0, "spread": 2.2}}, "in_r²SCAN": {"start's_distance_from_the_void_Å": 0.2, "at_the_start": {"neighbours": {"Hf": {"count": 8, "shortest_Å": 2.78, "mean_Å": 3.2}, "N": {"count": 4, "shortest_Å": 2.03, "mean_Å": 2.22}, "Si": {"count": 1, "shortest_Å": 2.73, "mean_Å": 2.73}}, "charge_e": 1.38, "volume_Å³": 15.0, "moment_μB": 0.0, "cell's_moment_μB": 0.6, "atoms_near": "N 1.09 -1.31 1.10; N 1.07 -0.57 -1.64; N -1.98 -0.15 0.70; N -0.25 1.62 2.17; Si 2.50 0.54 -0.94; Hf 0.75 2.67 0.28; N -0.54 -2.66 -1.14; Hf -0.87 -1.21 -2.67; Hf 2.44 0.30 1.88; Hf -2.29 -2.11 -0.04; Hf 1.82 -2.43 -0.72; Hf -1.61 0.01 2.75; Si -0.51 2.56 -2.15; N -1.01 1.14 -3.09; N -2.80 -0.60 -2.00; Hf -3.34 1.09 -0.54"}, "host_atoms_displaced_over_1_Å_at_the_start": {}, "rise_in_the_cell's_pressure_on_insertion_GPa": -0.9, "estimated_change_at_a_relaxed_volume_eV": {"solution_energy": -0.03, "barrier": 0.0}, "at_the_top": {"neighbours": {"Hf": {"count": 8, "shortest_Å": 2.75, "mean_Å": 3.23}, "N": {"count": 4, "shortest_Å": 1.93, "mean_Å": 2.19}, "Si": {"count": 1, "shortest_Å": 2.63, "mean_Å": 2.63}}, "charge_e": 1.42, "volume_Å³": 15.4, "moment_μB": 0.0, "atoms_near": "N 0.31 -1.90 -0.10; N -0.67 1.90 0.99; N -2.23 -0.08 -0.29; N -0.23 -0.63 2.26; Si 1.71 0.65 -1.88; Hf -2.09 0.24 1.76; Hf 0.33 2.84 -0.89; Hf 2.79 1.01 0.60; N 0.90 -0.59 -2.91; Hf 1.26 -2.33 -1.77; Hf -2.38 -1.97 -1.09; Hf -0.46 -2.81 1.68; Hf 0.82 2.43 2.41"}, "moving_most_across_the_top": "the guest", "at_the_end": {"neighbours": {"Hf": {"count": 8, "shortest_Å": 2.86, "mean_Å": 3.21}, "N": {"count": 3, "shortest_Å": 2.11, "mean_Å": 2.2}, "Si": {"count": 2, "shortest_Å": 2.42, "mean_Å": 2.54}}, "charge_e": 1.23, "volume_Å³": 14.7, "moment_μB": 0.0, "cell's_moment_μB": 0.6}, "jump_Å": 2.8, "neighbours_left_behind": 6, "other_atoms_that_moved_over_1_Å": ["Hf 1.8", "N 1.2"], "band": [[0.0, 0.0], [0.1, 0.17], [0.3, 0.61], [0.9, 1.31], [1.3, 1.43], [1.7, 1.12], [2.0, 1.26], [2.3, 0.9], [2.4, 0.96], [2.6, 1.21], [2.8, 0.81]], "other_bands'_tops_eV": ["1.43", "1.50", "2.19 (unfinished)", "2.61 (unfinished)", "3.44 (unfinished)", "2.45 (unfinished)"], "proposed_paths_that_gave_no_band": 1, "moved_with_spin": false, "rise_in_the_cell's_pressure_from_start_to_top_GPa": 1.86}}, {"cell": 3, "solution_energy_eV": {"r²SCAN": 1.25, "PBEsol": 0.43, "RPBE": 1.26}, "barrier_eV": {"r²SCAN": 1.48, "PBEsol": 1.44, "RPBE": 1.34}, "top_over_the_element_eV": {"r²SCAN": 2.73, "PBEsol": 1.88, "RPBE": 2.6}, "end_over_start_eV": {"r²SCAN": 0.5, "PBEsol": 1.06, "RPBE": 0.48}, "log10_of_the_hop's_rate_per_s": {"100 °C": {"r²SCAN": -7.1, "PBEsol": -6.6, "RPBE": -5.2, "spread": 1.9}, "400 °C": {"r²SCAN": 2.1, "PBEsol": 2.3, "RPBE": 3.1, "spread": 1.0}}, "host_settled_by_eV": {"r²SCAN": 0.12}, "in_r²SCAN": {"start's_distance_from_the_void_Å": 1.1, "at_the_start": {"neighbours": {"Hf": {"count": 8, "shortest_Å": 2.84, "mean_Å": 3.11}, "N": {"count": 5, "shortest_Å": 2.21, "mean_Å": 2.27}, "Si": {"count": 1, "shortest_Å": 2.77, "mean_Å": 2.77}}, "charge_e": 1.34, "volume_Å³": 14.0, "moment_μB": 0.0, "atoms_near": "N 1.84 -0.17 1.21; N -1.76 1.19 -0.63; N -1.05 -1.24 -1.56; N -0.97 -1.69 1.18; N 0.76 1.44 -1.73; Si -1.15 1.50 2.03; Hf -2.76 -0.65 0.18; Hf 0.00 2.85 -0.23; Hf 2.63 0.90 -0.74; Hf 0.17 -0.19 -2.92; Hf 1.03 -2.14 1.83; Hf -0.92 -3.09 -0.48; N -2.68 0.58 2.06; Si -2.33 1.07 -2.29; Hf 1.11 0.88 3.20"}, "host_atoms_displaced_over_1_Å_at_the_start": {}, "rise_in_the_cell's_pressure_on_insertion_GPa": 0.49, "estimated_change_at_a_relaxed_volume_eV": {"solution_energy": -0.01, "barrier": -0.01}, "at_the_top": {"neighbours": {"Hf": {"count": 8, "shortest_Å": 2.83, "mean_Å": 3.16}, "N": {"count": 4, "shortest_Å": 1.95, "mean_Å": 2.29}, "Si": {"count": 2, "shortest_Å": 2.97, "mean_Å": 3.11}}, "charge_e": 1.24, "volume_Å³": 15.8, "moment_μB": 0.0, "atoms_near": "N 1.82 -0.45 0.54; N -1.00 -1.81 0.39; N -1.70 0.81 -1.29; N 0.80 1.24 -2.40; Hf -0.12 2.62 -1.05; Hf 0.97 -2.49 1.17; Si -1.68 1.44 1.98; Hf 0.86 0.57 2.81; Hf -2.82 -1.01 -0.59; N -2.79 0.21 1.34; Hf 2.67 0.60 -1.61; N -1.60 2.68 0.68; Hf -1.66 -1.28 2.45; Si 2.21 2.32 0.53; N -1.31 -1.79 -2.40; Hf -0.04 -0.45 -3.32; N 0.46 -1.58 3.10"}, "moving_most_across_the_top": "the guest", "at_the_end": {"neighbours": {"Hf": {"count": 6, "shortest_Å": 2.66, "mean_Å": 3.08}, "N": {"count": 2, "shortest_Å": 2.01, "mean_Å": 2.22}, "Si": {"count": 2, "shortest_Å": 2.48, "mean_Å": 2.54}}, "charge_e": null, "moment_μB": 0.0}, "jump_Å": 2.07, "neighbours_left_behind": 7, "other_atoms_that_moved_over_1_Å": ["Hf 1.1"], "band": [[0.0, 0.0], [0.0, 0.15], [0.2, 0.76], [0.8, 1.43], [1.2, 1.11], [1.4, 0.9], [1.8, 0.79], [2.0, 0.57], [2.1, 0.53]], "other_bands'_tops_eV": ["1.43", "2.01 (unfinished)", "2.55 (unfinished)"], "moved_with_spin": false, "rise_in_the_cell's_pressure_from_start_to_top_GPa": 0.12}}], "run_times": ["a search for paths on the learned potential PET-MAD-S 1.6 (113 atoms): 3,718 s on 16 vCPUs (Intel Xeon).", "r²SCAN relaxations and elastic bands in our DFT code, for a guest in a void, 20 runs (113 atoms): 61 to 273 s each on one H100.", "searches for saddles and their ends with a learned potential, and not DFT, 9 runs (113 atoms): 108 to 245 s each on one shared H100.", "searches for lower electronic states, and single points in r²SCAN, PBEsol and RPBE, in our DFT code, 10 runs (112 to 113 atoms): 42 to 219 s each on one H100.", "a search for paths on the learned potential PET-MAD-S 1.6, 4 runs (113 atoms): 1,681 to 2,494 s each on 4 vCPUs (AMD EPYC, Intel Xeon).", "r²SCAN relaxation of an element's crystal in our DFT code (1 atoms): 11 s on 8 vCPUs (AMD EPYC).", "PBEsol relaxation of an element's crystal in our DFT code (1 atoms): 8 s on 8 vCPUs (AMD EPYC).", "RPBE relaxation of an element's crystal in our DFT code (1 atoms): 9 s on 8 vCPUs (AMD EPYC)."]}